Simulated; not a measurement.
{"material": "amorphous Pr₀.₆Sc₀.₄O₁.₅ on 4H-SiC", "family": "amorphous insulators on GaN and silicon carbide", "design": {"channel": "4H-SiC", "host": "Pr", "guest": "Sc", "share": 0.4, "nitrogen": 0}, "what": "one periodic stack of amorphous Pr₀.₆Sc₀.₄O₁.₅ and 4H-SiC(0001), with two interfaces", "formula": "Pr23Sc15C120H24O69Si120", "method": "Quenched from the melt with the learned potential PET-MAD, and partly relaxed in r²SCAN (our DFT code) with the channel's inner planes held. The barriers use this stack's line-up, HSE06 edges for the channel, and dielectric-dependent PBE0 edges for the vibrating glass. The channel is two mirrored halves, whose backs are capped with hydrogen and face each other across a gap.", "check_against_measurements": {"summary": "Barriers for holes were compared with 18 photoemission values from three groups, mostly of simple oxides on GaN. A change of insulator within one group's values was 0.63 eV off, against 1.03 eV for predicting no change, but among the metal oxides alone it was hardly better than predicting no change. Barriers for electrons failed the same check (1.6 eV off, no better than no change), and oxynitrides, the interface's own dipole and the other properties are unchecked.", "properties": {"barrier for holes": {"bar": "missed, with an error in a change of 0.63 eV, where 0.5 was allowed and predicting no change gives 1.03", "least_change_taken_as_resolved": "0.65 eV"}}, "failed": {"barrier for electrons": "an error in a change of 1.63 eV, against a bar of 0.50 and 1.60 for predicting no change"}}, "known_limit": "Against 12 measured cases on GaN and SiC, ten of this method's conduction edges were within about 0.8 eV, as often high as low. MgO's was about 3 eV too low, and that of an oxide of Al and Ti 1.5 eV too high. So a change in the barrier for electrons between insulators was no better than predicting none. Where our DFT code holds a lanthanide's 4f shell in the core, it uses pslibrary's PAW files with an added f projector. That projector was set by agreement with VASP, so a repeat in VASP isn't wholly independent.", "caveats": ["The learned potential treated Pr as La. DFT has Pr with its 4f shell in the core, so the edges leave out any 4f levels.", "By our own rule, a cell is partly crystallised if its cations' strongest Bragg peak is over half a perfect crystal's. Glassy ones have 0.15 to 0.4 of it, and some lie between.", "The hybrid's gaps of these glasses can miss those of real films by about 2 eV either way. Silica's is 9.9 eV against a measured 8.9 (Afanas'ev and Stesmans, 2000), and MgO's barriers on GaN are 2.3 eV for holes and 0.1 for electrons, against a measured 1.2 and 2.8 (Supardan and colleagues, 2019)."], "quench_ps": 13.8, "partly_crystallised": false, "strongest_bragg_peak_of_the_cations": 0.251, "barriers_ev": {"electrons": 0.495, "holes": 1.755}, "r2scan_gap_at_one_k_point_ev": 1.434, "largest_force_left_ev_angstrom": 0.111, "structure_from_learned_potential": {"lattice_angstrom": [[9.228, 5.328, 0.0], [-9.228, 5.328, 0.0], [0.0, 0.0, 47.148]], "sites_fractional": [["Si", 0.9942, 0.4964, 0.5818], ["Si", 0.1643, 0.8309, 0.582], ["Si", 0.9968, 0.9944, 0.583], ["Si", 0.161, 0.331, 0.5827], ["Si", 0.3242, 0.6616, 0.5812], ["Si", 0.3325, 0.1648, 0.5825], ["Si", 0.4961, 0.4985, 0.582], ["Si", 0.6608, 0.8283, 0.5827], ["Si", 0.4971, 0.9951, 0.5812], ["Si", 0.6661, 0.329, 0.5781], ["Si", 0.8242, 0.6571, 0.5811], ["Si", 0.832, 0.1644, 0.5823], ["C", 0.1611, 0.6641, 0.5678], ["C", 0.3311, 0.9987, 0.5682], ["C", 0.1647, 0.1642, 0.5694], ["C", 0.3293, 0.4963, 0.5683], ["C", 0.4951, 0.8282, 0.568], ["C", 0.4971, 0.3318, 0.5683], ["C", 0.6618, 0.6634, 0.568], ["C", 0.8303, 0.9956, 0.569], ["C", 0.6642, 0.1613, 0.5674], ["C", 0.8307, 0.4967, 0.5667], ["C", 0.9949, 0.8273, 0.5688], ["C", 0.997, 0.3314, 0.568], ["Si", 0.1656, 0.6663, 0.5281], ["Si", 0.3327, 0.9998, 0.5282], ["Si", 0.1662, 0.1662, 0.5287], ["Si", 0.3326, 0.4993, 0.5282], ["Si", 0.4992, 0.8323, 0.5281], ["Si", 0.4996, 0.3331, 0.5279], ["Si", 0.6657, 0.6665, 0.5281], ["Si", 0.8329, 0.9991, 0.5287], ["Si", 0.6666, 0.166, 0.5277], ["Si", 0.8332, 0.4995, 0.5273], ["Si", 0.999, 0.8323, 0.5285], ["Si", 0.9997, 0.333, 0.5282], ["C", 0.1667, 0.5, 0.5146], ["C", 0.3333, 0.8333, 0.5146], ["C", 0.1667, 1.0, 0.5146], ["C", 0.3333, 0.3333, 0.5146], ["C", 0.5, 0.6667, 0.5146], ["C", 0.5, 0.1667, 0.5146], ["C", 0.6667, 0.5, 0.5146], ["C", 0.8333, 0.8333, 0.5146], ["C", 0.6667, 1.0, 0.5146], ["C", 0.8333, 0.3333, 0.5146], ["C", 0.0, 0.6667, 0.5146], ["C", 0.0, 0.1667, 0.5146], ["Si", 0.1667, 0.5, 0.4744], ["Si", 0.3333, 0.8333, 0.4744], ["Si", 0.1667, 1.0, 0.4744], ["Si", 0.3333, 0.3333, 0.4744], ["Si", 0.5, 0.6667, 0.4744], ["Si", 0.5, 0.1667, 0.4744], ["Si", 0.6667, 0.5, 0.4744], ["Si", 0.8333, 0.8333, 0.4744], ["Si", 0.6667, 1.0, 0.4744], ["Si", 0.8333, 0.3333, 0.4744], ["Si", 0.0, 0.6667, 0.4744], ["Si", 0.0, 0.1667, 0.4744], ["C", 0.1667, 0.6667, 0.4611], ["C", 0.3333, 0.0, 0.4611], ["C", 0.1667, 0.1667, 0.4611], ["C", 0.3333, 0.5, 0.4611], ["C", 0.5, 0.8333, 0.4611], ["C", 0.5, 0.3333, 0.4611], ["C", 0.6667, 0.6667, 0.4611], ["C", 0.8333, 0.0, 0.4611], ["C", 0.6667, 0.1667, 0.4611], ["C", 0.8333, 0.5, 0.4611], ["C", 0.0, 0.8333, 0.4611], ["C", 0.0, 0.3333, 0.4611], ["Si", 0.1667, 0.6667, 0.421], ["Si", 0.3333, 0.0, 0.421], ["Si", 0.1667, 0.1667, 0.421], ["Si", 0.3333, 0.5, 0.421], ["Si", 0.5, 0.8333, 0.421], ["Si", 0.5, 0.3333, 0.421], ["Si", 0.6667, 0.6667, 0.421], ["Si", 0.8333, 0.0, 0.421], ["Si", 0.6667, 0.1667, 0.421], ["Si", 0.8333, 0.5, 0.421], ["Si", 0.0, 0.8333, 0.421], ["Si", 0.0, 0.3333, 0.421], ["C", 1.0, 0.5, 0.4078], ["C", 0.1667, 0.8333, 0.4078], ["C", 0.0, 0.0, 0.4078], ["C", 0.1667, 0.3333, 0.4078], ["C", 0.3333, 0.6667, 0.4078], ["C", 0.3333, 0.1667, 0.4078], ["C", 0.5, 0.5, 0.4078], ["C", 0.6667, 0.8333, 0.4078], ["C", 0.5, 1.0, 0.4078], ["C", 0.6667, 0.3333, 0.4078], ["C", 0.8333, 0.6667, 0.4078], ["C", 0.8333, 0.1667, 0.4078], ["Si", 1.0, 0.5, 0.3676], ["Si", 0.1667, 0.8333, 0.3676], ["Si", 0.0, 0.0, 0.3676], ["Si", 0.1667, 0.3333, 0.3676], ["Si", 0.3333, 0.6667, 0.3676], ["Si", 0.3333, 0.1667, 0.3676], ["Si", 0.5, 0.5, 0.3676], ["Si", 0.6667, 0.8333, 0.3676], ["Si", 0.5, 1.0, 0.3676], ["Si", 0.6667, 0.3333, 0.3676], ["Si", 0.8333, 0.6667, 0.3676], ["Si", 0.8333, 0.1667, 0.3676], ["C", 0.1667, 0.6667, 0.3543], ["C", 0.3333, 0.0, 0.3543], ["C", 0.1667, 0.1667, 0.3543], ["C", 0.3333, 0.5, 0.3543], ["C", 0.5, 0.8333, 0.3543], ["C", 0.5, 0.3333, 0.3543], ["C", 0.6667, 0.6667, 0.3543], ["C", 0.8333, 0.0, 0.3543], ["C", 0.6667, 0.1667, 0.3543], ["C", 0.8333, 0.5, 0.3543], ["C", 0.0, 0.8333, 0.3543], ["C", 0.0, 0.3333, 0.3543], ["H", 0.1667, 0.6667, 0.3316], ["H", 0.3333, 0.0, 0.3316], ["H", 0.1667, 0.1667, 0.3316], ["H", 0.3333, 0.5, 0.3316], ["H", 0.5, 0.8333, 0.3316], ["H", 0.5, 0.3333, 0.3316], ["H", 0.6667, 0.6667, 0.3316], ["H", 0.8333, 0.0, 0.3316], ["H", 0.6667, 0.1667, 0.3316], ["H", 0.8333, 0.5, 0.3316], ["H", 0.0, 0.8333, 0.3316], ["H", 0.0, 0.3333, 0.3316], ["Si", 0.008, 0.5067, 0.0017], ["Si", 0.1721, 0.8395, 0.9999], ["Si", 0.001, 0.0021, 0.9977], ["Si", 0.1638, 0.3351, 0.0006], ["Si", 0.334, 0.6699, 0.0035], ["Si", 0.3352, 0.1726, 0.9979], ["Si", 0.4977, 0.5028, 0.9996], ["Si", 0.6701, 0.8391, 0.9979], ["Si", 0.5052, 0.012, 0.9994], ["Si", 0.6711, 0.3411, 0.999], ["Si", 0.8395, 0.6704, 0.9981], ["Si", 0.8365, 0.1766, 0.9991], ["C", 0.1708, 0.6745, 0.0151], ["C", 0.337, 0.0071, 0.013], ["C", 0.1673, 0.1681, 0.0124], ["C", 0.3327, 0.502, 0.0141], ["C", 0.5044, 0.8411, 0.0123], ["C", 0.5015, 0.3376, 0.0127], ["C", 0.6693, 0.6708, 0.0118], ["C", 0.8354, 0.0053, 0.0119], ["C", 0.6699, 0.1739, 0.0133], ["C", 0.8373, 0.505, 0.0131], ["C", 0.0029, 0.8373, 0.0125], ["C", 0.0009, 0.337, 0.0146], ["Si", 0.1675, 0.668, 0.0543], ["Si", 0.334, 0.0017, 0.053], ["Si", 0.1666, 0.1662, 0.0527], ["Si", 0.3331, 0.5001, 0.0538], ["Si", 0.5008, 0.8346, 0.0531], ["Si", 0.5001, 0.3337, 0.0528], ["Si", 0.6676, 0.6676, 0.0525], ["Si", 0.8338, 0.0008, 0.0525], ["Si", 0.6672, 0.168, 0.0532], ["Si", 0.8335, 0.5008, 0.0531], ["Si", 0.0003, 0.834, 0.0528], ["Si", 0.9996, 0.3332, 0.0538], ["C", 0.1667, 0.5, 0.0666], ["C", 0.3333, 0.8333, 0.0666], ["C", 0.1667, 1.0, 0.0666], ["C", 0.3333, 0.3333, 0.0666], ["C", 0.5, 0.6667, 0.0666], ["C", 0.5, 0.1667, 0.0666], ["C", 0.6667, 0.5, 0.0666], ["C", 0.8333, 0.8333, 0.0666], ["C", 0.6667, 1.0, 0.0666], ["C", 0.8333, 0.3333, 0.0666], ["C", 0.0, 0.6667, 0.0666], ["C", 0.0, 0.1667, 0.0666], ["Si", 0.1667, 0.5, 0.1068], ["Si", 0.3333, 0.8333, 0.1068], ["Si", 0.1667, 1.0, 0.1068], ["Si", 0.3333, 0.3333, 0.1068], ["Si", 0.5, 0.6667, 0.1068], ["Si", 0.5, 0.1667, 0.1068], ["Si", 0.6667, 0.5, 0.1068], ["Si", 0.8333, 0.8333, 0.1068], ["Si", 0.6667, 1.0, 0.1068], ["Si", 0.8333, 0.3333, 0.1068], ["Si", 0.0, 0.6667, 0.1068], ["Si", 0.0, 0.1667, 0.1068], ["C", 0.1667, 0.6667, 0.1202], ["C", 0.3333, 0.0, 0.1202], ["C", 0.1667, 0.1667, 0.1202], ["C", 0.3333, 0.5, 0.1202], ["C", 0.5, 0.8333, 0.1202], ["C", 0.5, 0.3333, 0.1202], ["C", 0.6667, 0.6667, 0.1202], ["C", 0.8333, 0.0, 0.1202], ["C", 0.6667, 0.1667, 0.1202], ["C", 0.8333, 0.5, 0.1202], ["C", 0.0, 0.8333, 0.1202], ["C", 0.0, 0.3333, 0.1202], ["Si", 0.1667, 0.6667, 0.1602], ["Si", 0.3333, 0.0, 0.1602], ["Si", 0.1667, 0.1667, 0.1602], ["Si", 0.3333, 0.5, 0.1602], ["Si", 0.5, 0.8333, 0.1602], ["Si", 0.5, 0.3333, 0.1602], ["Si", 0.6667, 0.6667, 0.1602], ["Si", 0.8333, 0.0, 0.1602], ["Si", 0.6667, 0.1667, 0.1602], ["Si", 0.8333, 0.5, 0.1602], ["Si", 0.0, 0.8333, 0.1602], ["Si", 0.0, 0.3333, 0.1602], ["C", 1.0, 0.5, 0.1734], ["C", 0.1667, 0.8333, 0.1734], ["C", 0.0, 0.0, 0.1734], ["C", 0.1667, 0.3333, 0.1734], ["C", 0.3333, 0.6667, 0.1734], ["C", 0.3333, 0.1667, 0.1734], ["C", 0.5, 0.5, 0.1734], ["C", 0.6667, 0.8333, 0.1734], ["C", 0.5, 1.0, 0.1734], ["C", 0.6667, 0.3333, 0.1734], ["C", 0.8333, 0.6667, 0.1734], ["C", 0.8333, 0.1667, 0.1734], ["Si", 1.0, 0.5, 0.2136], ["Si", 0.1667, 0.8333, 0.2136], ["Si", 0.0, 0.0, 0.2136], ["Si", 0.1667, 0.3333, 0.2136], ["Si", 0.3333, 0.6667, 0.2136], ["Si", 0.3333, 0.1667, 0.2136], ["Si", 0.5, 0.5, 0.2136], ["Si", 0.6667, 0.8333, 0.2136], ["Si", 0.5, 1.0, 0.2136], ["Si", 0.6667, 0.3333, 0.2136], ["Si", 0.8333, 0.6667, 0.2136], ["Si", 0.8333, 0.1667, 0.2136], ["C", 0.1667, 0.6667, 0.227], ["C", 0.3333, 0.0, 0.227], ["C", 0.1667, 0.1667, 0.227], ["C", 0.3333, 0.5, 0.227], ["C", 0.5, 0.8333, 0.227], ["C", 0.5, 0.3333, 0.227], ["C", 0.6667, 0.6667, 0.227], ["C", 0.8333, 0.0, 0.227], ["C", 0.6667, 0.1667, 0.227], ["C", 0.8333, 0.5, 0.227], ["C", 0.0, 0.8333, 0.227], ["C", 0.0, 0.3333, 0.227], ["H", 0.1667, 0.6667, 0.2497], ["H", 0.3333, 0.0, 0.2497], ["H", 0.1667, 0.1667, 0.2497], ["H", 0.3333, 0.5, 0.2497], ["H", 0.5, 0.8333, 0.2497], ["H", 0.5, 0.3333, 0.2497], ["H", 0.6667, 0.6667, 0.2497], ["H", 0.8333, 0.0, 0.2497], ["H", 0.6667, 0.1667, 0.2497], ["H", 0.8333, 0.5, 0.2497], ["H", 0.0, 0.8333, 0.2497], ["H", 0.0, 0.3333, 0.2497], ["O", 0.5344, 0.1504, 0.6634], ["O", 0.8156, 0.6027, 0.8967], ["O", 0.0749, 0.4848, 0.7318], ["Pr", 0.9661, 0.7781, 0.6486], ["O", 0.6841, 0.2629, 0.9061], ["O", 0.8046, 0.6295, 0.6153], ["O", 0.8786, 0.9405, 0.6705], ["O", 0.1853, 0.8406, 0.9656], ["O", 0.7323, 0.543, 0.6776], ["O", 0.0696, 0.1019, 0.9054], ["Sc", 0.3412, 0.9136, 0.7624], ["Pr", 0.1097, 0.1642, 0.6545], ["O", 0.4842, 0.7985, 0.6682], ["O", 0.4132, 0.7636, 0.7533], ["Sc", 0.6519, 0.2993, 0.7623], ["O", 0.9674, 0.9494, 0.8084], ["Pr", 0.9165, 0.5516, 0.71], ["Pr", 0.267, 0.1638, 0.7982], ["O", 0.3493, 0.1718, 0.6177], ["O", 0.705, 0.3195, 0.721], ["O", 0.2957, 0.5054, 0.6661], ["O", 0.0912, 0.6201, 0.674], ["Pr", 0.874, 0.787, 0.8554], ["O", 0.5902, 0.3424, 0.8471], ["Sc", 0.3486, 0.0089, 0.6399], ["Sc", 0.2664, 0.2499, 0.7365], ["O", 0.2868, 0.2151, 0.8477], ["O", 0.7132, 0.8407, 0.8988], ["O", 0.9814, 0.803, 0.7171], ["Pr", 0.6606, 0.6453, 0.9342], ["O", 0.8404, 0.192, 0.9648], ["O", 0.3299, 0.4812, 0.8699], ["Pr", 0.0947, 0.2567, 0.8648], ["O", 0.1448, 0.6818, 0.914], ["O", 0.4077, 0.6347, 0.9158], ["Sc", 0.1941, 0.9811, 0.7101], ["O", 0.8229, 0.0066, 0.7475], ["O", 0.1287, 0.8864, 0.8668], ["Pr", 0.9638, 0.7688, 0.7758], ["O", 0.8966, 0.201, 0.8377], ["Pr", 0.2437, 0.5222, 0.7711], ["O", 0.1152, 0.251, 0.768], ["Sc", 0.4552, 0.6479, 0.6399], ["O", 0.3584, 0.0158, 0.9141], ["Sc", 0.6514, 0.4079, 0.8869], ["Sc", 0.5166, 0.716, 0.8776], ["Pr", 0.8436, 0.3935, 0.8315], ["O", 0.3778, 0.1996, 0.7087], ["O", 0.3405, 0.4339, 0.8065], ["Sc", 0.5317, 0.1288, 0.7062], ["O", 0.3743, 0.7792, 0.8663], ["O", 0.5535, 0.0722, 0.7547], ["Pr", 0.855, 0.049, 0.9314], ["O", 0.8454, 0.6694, 0.9635], ["O", 0.0016, 0.9875, 0.6174], ["Pr", 0.1104, 0.9051, 0.924], ["O", 0.1733, 0.8427, 0.6166], ["O", 0.6679, 0.8417, 0.963], ["O", 0.3394, 0.9152, 0.7159], ["O", 0.9245, 0.6544, 0.8232], ["Pr", 0.3064, 0.6653, 0.7009], ["Pr", 0.691, 0.0123, 0.6521], ["Pr", 0.8944, 0.1142, 0.7924], ["O", 0.0715, 0.3795, 0.9051], ["Sc", 0.6123, 0.9167, 0.7367], ["O", 0.6165, 0.645, 0.8507], ["O", 0.3439, 0.4632, 0.7313], ["O", 0.6842, 0.0547, 0.7035], ["O", 0.9839, 0.497, 0.6159], ["Pr", 0.9398, 0.2398, 0.7182], ["O", 0.3413, 0.9989, 0.8139], ["Pr", 0.3777, 0.0729, 0.8642], ["O", 0.1516, 0.3328, 0.6171], ["Pr", 0.1877, 0.7546, 0.8315], ["O", 0.4981, 0.9944, 0.6155], ["O", 0.0833, 0.1177, 0.7111], ["Pr", 0.6183, 0.3891, 0.6407], ["O", 0.8094, 0.3031, 0.7876], ["Sc", 0.2072, 0.5788, 0.8863], ["O", 0.5092, 0.0242, 0.9647], ["O", 0.3046, 0.6459, 0.6156], ["Pr", 0.2811, 0.3536, 0.9293], ["Pr", 0.3621, 0.8006, 0.94], ["O", 0.6744, 0.3448, 0.9644], ["O", 0.6555, 0.7582, 0.72], ["Pr", 0.9146, 0.4544, 0.9302], ["Sc", 0.5149, 0.1942, 0.9382], ["O", 0.1844, 0.9799, 0.667], ["O", 0.9949, 0.994, 0.9629], ["O", 0.2005, 0.0001, 0.7566], ["O", 0.3413, 0.1789, 0.9631], ["O", 0.0371, 0.5236, 0.9684], ["O", 0.1627, 0.7275, 0.7813], ["O", 0.4967, 0.496, 0.617], ["O", 0.4797, 0.5019, 0.9655], ["O", 0.7731, 0.5518, 0.7546], ["Sc", 0.8676, 0.9054, 0.7112], ["Sc", 0.1064, 0.4736, 0.6454], ["O", 0.6417, 0.8142, 0.617], ["O", 0.9868, 0.2883, 0.6714], ["O", 0.1565, 0.3339, 0.9668], ["O", 0.4985, 0.366, 0.9141], ["Sc", 0.4452, 0.4436, 0.8408], ["Pr", 0.5844, 0.5174, 0.7228], ["O", 0.0824, 0.5152, 0.8504], ["O", 0.4596, 0.302, 0.764], ["O", 0.8263, 0.1626, 0.6161]]}, "structure_after_r2scan": {"lattice_angstrom": [[9.228, 5.328, 0.0], [-9.228, 5.328, 0.0], [0.0, 0.0, 47.148]], "sites_fractional": [["Si", 0.9941, 0.494, 0.5819], ["Si", 0.1645, 0.831, 0.5825], ["Si", 0.9976, 0.9954, 0.5832], ["Si", 0.1615, 0.3303, 0.5824], ["Si", 0.3247, 0.6605, 0.5816], ["Si", 0.3318, 0.1636, 0.5823], ["Si", 0.4989, 0.499, 0.5823], ["Si", 0.6609, 0.8278, 0.5828], ["Si", 0.4955, 0.9925, 0.5814], ["Si", 0.6647, 0.3277, 0.5716], ["Si", 0.8268, 0.6605, 0.5815], ["Si", 0.833, 0.1642, 0.5824], ["C", 0.1607, 0.6631, 0.5684], ["C", 0.3312, 0.9978, 0.5683], ["C", 0.1651, 0.164, 0.5693], ["C", 0.3312, 0.496, 0.5687], ["C", 0.495, 0.8275, 0.5682], ["C", 0.4976, 0.3312, 0.5682], ["C", 0.6635, 0.6636, 0.5682], ["C", 0.8305, 0.9956, 0.5692], ["C", 0.6635, 0.1602, 0.5676], ["C", 0.8305, 0.4969, 0.567], ["C", 0.9962, 0.8283, 0.569], ["C", 0.997, 0.3305, 0.5678], ["Si", 0.1659, 0.6661, 0.5284], ["Si", 0.3321, 0.9988, 0.5283], ["Si", 0.1658, 0.1656, 0.5287], ["Si", 0.3332, 0.4997, 0.5285], ["Si", 0.4986, 0.8318, 0.5283], ["Si", 0.4987, 0.3333, 0.527], ["Si", 0.666, 0.667, 0.5283], ["Si", 0.8333, 0.999, 0.5288], ["Si", 0.6664, 0.1647, 0.5269], ["Si", 0.834, 0.5005, 0.5267], ["Si", 0.9991, 0.8327, 0.5286], ["Si", 0.0002, 0.3328, 0.5282], ["C", 0.1667, 0.5, 0.5146], ["C", 0.3333, 0.8333, 0.5146], ["C", 0.1667, 1.0, 0.5146], ["C", 0.3333, 0.3333, 0.5146], ["C", 0.5, 0.6667, 0.5146], ["C", 0.5, 0.1667, 0.5146], ["C", 0.6667, 0.5, 0.5146], ["C", 0.8333, 0.8333, 0.5146], ["C", 0.6667, 1.0, 0.5146], ["C", 0.8333, 0.3333, 0.5146], ["C", 0.0, 0.6667, 0.5146], ["C", 0.0, 0.1667, 0.5146], ["Si", 0.1667, 0.5, 0.4744], ["Si", 0.3333, 0.8333, 0.4744], ["Si", 0.1667, 1.0, 0.4744], ["Si", 0.3333, 0.3333, 0.4744], ["Si", 0.5, 0.6667, 0.4744], ["Si", 0.5, 0.1667, 0.4744], ["Si", 0.6667, 0.5, 0.4744], ["Si", 0.8333, 0.8333, 0.4744], ["Si", 0.6667, 1.0, 0.4744], ["Si", 0.8333, 0.3333, 0.4744], ["Si", 0.0, 0.6667, 0.4744], ["Si", 0.0, 0.1667, 0.4744], ["C", 0.1667, 0.6667, 0.4611], ["C", 0.3333, 0.0, 0.4611], ["C", 0.1667, 0.1667, 0.4611], ["C", 0.3333, 0.5, 0.4611], ["C", 0.5, 0.8333, 0.4611], ["C", 0.5, 0.3333, 0.4611], ["C", 0.6667, 0.6667, 0.4611], ["C", 0.8333, 0.0, 0.4611], ["C", 0.6667, 0.1667, 0.4611], ["C", 0.8333, 0.5, 0.4611], ["C", 0.0, 0.8333, 0.4611], ["C", 0.0, 0.3333, 0.4611], ["Si", 0.1667, 0.6667, 0.421], ["Si", 0.3333, 0.0, 0.421], ["Si", 0.1667, 0.1667, 0.421], ["Si", 0.3333, 0.5, 0.421], ["Si", 0.5, 0.8333, 0.421], ["Si", 0.5, 0.3333, 0.421], ["Si", 0.6667, 0.6667, 0.421], ["Si", 0.8333, 0.0, 0.421], ["Si", 0.6667, 0.1667, 0.421], ["Si", 0.8333, 0.5, 0.421], ["Si", 0.0, 0.8333, 0.421], ["Si", 0.0, 0.3333, 0.421], ["C", 1.0, 0.5, 0.4078], ["C", 0.1667, 0.8333, 0.4078], ["C", 0.0, 0.0, 0.4078], ["C", 0.1667, 0.3333, 0.4078], ["C", 0.3333, 0.6667, 0.4078], ["C", 0.3333, 0.1667, 0.4078], ["C", 0.5, 0.5, 0.4078], ["C", 0.6667, 0.8333, 0.4078], ["C", 0.5, 1.0, 0.4078], ["C", 0.6667, 0.3333, 0.4078], ["C", 0.8333, 0.6667, 0.4078], ["C", 0.8333, 0.1667, 0.4078], ["Si", 1.0, 0.5, 0.3676], ["Si", 0.1667, 0.8333, 0.3676], ["Si", 0.0, 0.0, 0.3676], ["Si", 0.1667, 0.3333, 0.3676], ["Si", 0.3333, 0.6667, 0.3676], ["Si", 0.3333, 0.1667, 0.3676], ["Si", 0.5, 0.5, 0.3676], ["Si", 0.6667, 0.8333, 0.3676], ["Si", 0.5, 1.0, 0.3676], ["Si", 0.6667, 0.3333, 0.3676], ["Si", 0.8333, 0.6667, 0.3676], ["Si", 0.8333, 0.1667, 0.3676], ["C", 0.1667, 0.6667, 0.3543], ["C", 0.3333, 0.0, 0.3543], ["C", 0.1667, 0.1667, 0.3543], ["C", 0.3333, 0.5, 0.3543], ["C", 0.5, 0.8333, 0.3543], ["C", 0.5, 0.3333, 0.3543], ["C", 0.6667, 0.6667, 0.3543], ["C", 0.8333, 0.0, 0.3543], ["C", 0.6667, 0.1667, 0.3543], ["C", 0.8333, 0.5, 0.3543], ["C", 0.0, 0.8333, 0.3543], ["C", 0.0, 0.3333, 0.3543], ["H", 0.1667, 0.6667, 0.3316], ["H", 0.3333, 0.0, 0.3316], ["H", 0.1667, 0.1667, 0.3316], ["H", 0.3333, 0.5, 0.3316], ["H", 0.5, 0.8333, 0.3316], ["H", 0.5, 0.3333, 0.3316], ["H", 0.6667, 0.6667, 0.3316], ["H", 0.8333, 0.0, 0.3316], ["H", 0.6667, 0.1667, 0.3316], ["H", 0.8333, 0.5, 0.3316], ["H", 0.0, 0.8333, 0.3316], ["H", 0.0, 0.3333, 0.3316], ["Si", 0.0089, 0.5034, 0.0014], ["Si", 0.1738, 0.8394, 0.9998], ["Si", 0.0022, 0.9999, 0.9981], ["Si", 0.1595, 0.3283, 0.0002], ["Si", 0.334, 0.6673, 0.0085], ["Si", 0.3365, 0.1728, 0.9979], ["Si", 0.5006, 0.5017, 0.999], ["Si", 0.6736, 0.8405, 0.998], ["Si", 0.5044, 0.0121, 0.999], ["Si", 0.6709, 0.3397, 0.9989], ["Si", 0.8418, 0.6688, 0.9982], ["Si", 0.8357, 0.176, 0.9993], ["C", 0.1712, 0.6733, 0.0152], ["C", 0.3373, 0.0067, 0.0129], ["C", 0.168, 0.166, 0.0126], ["C", 0.3325, 0.4988, 0.0132], ["C", 0.5033, 0.8384, 0.0113], ["C", 0.5026, 0.3377, 0.0126], ["C", 0.6706, 0.6704, 0.0113], ["C", 0.8369, 0.0055, 0.012], ["C", 0.6689, 0.1722, 0.0133], ["C", 0.8384, 0.5031, 0.0129], ["C", 0.0042, 0.8356, 0.0125], ["C", 0.0009, 0.3352, 0.0148], ["Si", 0.1666, 0.6677, 0.0548], ["Si", 0.334, 0.0023, 0.0529], ["Si", 0.1663, 0.1654, 0.0527], ["Si", 0.3326, 0.4984, 0.054], ["Si", 0.501, 0.8349, 0.0537], ["Si", 0.5007, 0.3338, 0.0527], ["Si", 0.6683, 0.6672, 0.0523], ["Si", 0.8347, 0.001, 0.0525], ["Si", 0.6669, 0.1682, 0.053], ["Si", 0.8335, 0.4999, 0.0529], ["Si", 0.0008, 0.8341, 0.0527], ["Si", 0.9991, 0.3325, 0.0537], ["C", 0.1667, 0.5, 0.0666], ["C", 0.3333, 0.8333, 0.0666], ["C", 0.1667, 1.0, 0.0666], ["C", 0.3333, 0.3333, 0.0666], ["C", 0.5, 0.6667, 0.0666], ["C", 0.5, 0.1667, 0.0666], ["C", 0.6667, 0.5, 0.0666], ["C", 0.8333, 0.8333, 0.0666], ["C", 0.6667, 1.0, 0.0666], ["C", 0.8333, 0.3333, 0.0666], ["C", 0.0, 0.6667, 0.0666], ["C", 0.0, 0.1667, 0.0666], ["Si", 0.1667, 0.5, 0.1068], ["Si", 0.3333, 0.8333, 0.1068], ["Si", 0.1667, 1.0, 0.1068], ["Si", 0.3333, 0.3333, 0.1068], ["Si", 0.5, 0.6667, 0.1068], ["Si", 0.5, 0.1667, 0.1068], ["Si", 0.6667, 0.5, 0.1068], ["Si", 0.8333, 0.8333, 0.1068], ["Si", 0.6667, 1.0, 0.1068], ["Si", 0.8333, 0.3333, 0.1068], ["Si", 0.0, 0.6667, 0.1068], ["Si", 0.0, 0.1667, 0.1068], ["C", 0.1667, 0.6667, 0.1202], ["C", 0.3333, 0.0, 0.1202], ["C", 0.1667, 0.1667, 0.1202], ["C", 0.3333, 0.5, 0.1202], ["C", 0.5, 0.8333, 0.1202], ["C", 0.5, 0.3333, 0.1202], ["C", 0.6667, 0.6667, 0.1202], ["C", 0.8333, 0.0, 0.1202], ["C", 0.6667, 0.1667, 0.1202], ["C", 0.8333, 0.5, 0.1202], ["C", 0.0, 0.8333, 0.1202], ["C", 0.0, 0.3333, 0.1202], ["Si", 0.1667, 0.6667, 0.1602], ["Si", 0.3333, 0.0, 0.1602], ["Si", 0.1667, 0.1667, 0.1602], ["Si", 0.3333, 0.5, 0.1602], ["Si", 0.5, 0.8333, 0.1602], ["Si", 0.5, 0.3333, 0.1602], ["Si", 0.6667, 0.6667, 0.1602], ["Si", 0.8333, 0.0, 0.1602], ["Si", 0.6667, 0.1667, 0.1602], ["Si", 0.8333, 0.5, 0.1602], ["Si", 0.0, 0.8333, 0.1602], ["Si", 0.0, 0.3333, 0.1602], ["C", 1.0, 0.5, 0.1734], ["C", 0.1667, 0.8333, 0.1734], ["C", 0.0, 0.0, 0.1734], ["C", 0.1667, 0.3333, 0.1734], ["C", 0.3333, 0.6667, 0.1734], ["C", 0.3333, 0.1667, 0.1734], ["C", 0.5, 0.5, 0.1734], ["C", 0.6667, 0.8333, 0.1734], ["C", 0.5, 1.0, 0.1734], ["C", 0.6667, 0.3333, 0.1734], ["C", 0.8333, 0.6667, 0.1734], ["C", 0.8333, 0.1667, 0.1734], ["Si", 1.0, 0.5, 0.2136], ["Si", 0.1667, 0.8333, 0.2136], ["Si", 0.0, 0.0, 0.2136], ["Si", 0.1667, 0.3333, 0.2136], ["Si", 0.3333, 0.6667, 0.2136], ["Si", 0.3333, 0.1667, 0.2136], ["Si", 0.5, 0.5, 0.2136], ["Si", 0.6667, 0.8333, 0.2136], ["Si", 0.5, 1.0, 0.2136], ["Si", 0.6667, 0.3333, 0.2136], ["Si", 0.8333, 0.6667, 0.2136], ["Si", 0.8333, 0.1667, 0.2136], ["C", 0.1667, 0.6667, 0.227], ["C", 0.3333, 0.0, 0.227], ["C", 0.1667, 0.1667, 0.227], ["C", 0.3333, 0.5, 0.227], ["C", 0.5, 0.8333, 0.227], ["C", 0.5, 0.3333, 0.227], ["C", 0.6667, 0.6667, 0.227], ["C", 0.8333, 0.0, 0.227], ["C", 0.6667, 0.1667, 0.227], ["C", 0.8333, 0.5, 0.227], ["C", 0.0, 0.8333, 0.227], ["C", 0.0, 0.3333, 0.227], ["H", 0.1667, 0.6667, 0.2497], ["H", 0.3333, 0.0, 0.2497], ["H", 0.1667, 0.1667, 0.2497], ["H", 0.3333, 0.5, 0.2497], ["H", 0.5, 0.8333, 0.2497], ["H", 0.5, 0.3333, 0.2497], ["H", 0.6667, 0.6667, 0.2497], ["H", 0.8333, 0.0, 0.2497], ["H", 0.6667, 0.1667, 0.2497], ["H", 0.8333, 0.5, 0.2497], ["H", 0.0, 0.8333, 0.2497], ["H", 0.0, 0.3333, 0.2497], ["O", 0.5449, 0.1585, 0.663], ["O", 0.815, 0.6073, 0.9017], ["O", 0.0801, 0.4845, 0.7312], ["Pr", 0.975, 0.794, 0.6496], ["O", 0.6904, 0.2815, 0.9056], ["O", 0.8146, 0.6343, 0.6158], ["O", 0.8829, 0.9481, 0.6706], ["O", 0.1895, 0.836, 0.9657], ["O", 0.7281, 0.536, 0.679], ["O", 0.0946, 0.1123, 0.9056], ["Sc", 0.3446, 0.9015, 0.7591], ["Pr", 0.1136, 0.1725, 0.6545], ["O", 0.4936, 0.7826, 0.6693], ["O", 0.4181, 0.7585, 0.7498], ["Sc", 0.6751, 0.3017, 0.7616], ["O", 0.9258, 0.9093, 0.8093], ["Pr", 0.9294, 0.5606, 0.7102], ["Pr", 0.3148, 0.1768, 0.7969], ["O", 0.3543, 0.1766, 0.6171], ["O", 0.7301, 0.3162, 0.7203], ["O", 0.2901, 0.4893, 0.6651], ["O", 0.0966, 0.6203, 0.6731], ["Pr", 0.8697, 0.7839, 0.8555], ["O", 0.5814, 0.3348, 0.8467], ["Sc", 0.3539, 0.018, 0.6396], ["Sc", 0.2682, 0.2572, 0.7361], ["O", 0.2674, 0.2279, 0.843], ["O", 0.7203, 0.8534, 0.8998], ["O", 0.993, 0.8098, 0.7117], ["Pr", 0.6715, 0.6665, 0.9359], ["O", 0.8354, 0.1934, 0.9651], ["O", 0.3204, 0.4777, 0.8722], ["Pr", 0.0884, 0.257, 0.8666], ["O", 0.1357, 0.6798, 0.9141], ["O", 0.4152, 0.6333, 0.9189], ["Sc", 0.2044, 0.9882, 0.7099], ["O", 0.8349, 0.0251, 0.7468], ["O", 0.1128, 0.8817, 0.8696], ["Pr", 0.9738, 0.7561, 0.7802], ["O", 0.8964, 0.1911, 0.8372], ["Pr", 0.258, 0.5323, 0.7724], ["O", 0.1492, 0.2519, 0.7724], ["Sc", 0.4551, 0.6373, 0.64], ["O", 0.3548, 0.0054, 0.9149], ["Sc", 0.646, 0.4212, 0.8859], ["Sc", 0.5147, 0.7109, 0.8814], ["Pr", 0.8391, 0.3773, 0.8329], ["O", 0.3876, 0.2008, 0.7111], ["O", 0.3871, 0.4862, 0.8057], ["Sc", 0.5403, 0.1308, 0.7058], ["O", 0.3672, 0.7653, 0.8701], ["O", 0.5536, 0.0695, 0.7541], ["Pr", 0.8819, 0.0704, 0.9328], ["O", 0.8508, 0.6677, 0.9635], ["O", 0.0043, 0.9909, 0.6177], ["Pr", 0.0986, 0.8907, 0.9246], ["O", 0.1746, 0.8465, 0.6171], ["O", 0.6765, 0.8515, 0.9632], ["O", 0.3411, 0.9119, 0.7143], ["O", 0.9284, 0.644, 0.8252], ["Pr", 0.3057, 0.6515, 0.7007], ["Pr", 0.6905, 0.0036, 0.6516], ["Pr", 0.9192, 0.1134, 0.7927], ["O", 0.0616, 0.3699, 0.9081], ["Sc", 0.6223, 0.9155, 0.736], ["O", 0.6147, 0.6127, 0.8614], ["O", 0.3536, 0.4685, 0.7307], ["O", 0.6821, 0.0471, 0.7024], ["O", 0.9731, 0.488, 0.6159], ["Pr", 0.9293, 0.2417, 0.7165], ["O", 0.34, 0.0065, 0.8227], ["Pr", 0.3558, 0.0998, 0.8688], ["O", 0.1504, 0.3316, 0.6167], ["Pr", 0.1917, 0.7594, 0.8369], ["O", 0.4992, 0.9933, 0.6158], ["O", 0.0914, 0.1275, 0.7113], ["Pr", 0.6477, 0.4017, 0.6403], ["O", 0.8229, 0.2994, 0.7875], ["Sc", 0.1955, 0.5675, 0.8886], ["O", 0.5082, 0.0236, 0.9643], ["O", 0.3062, 0.6442, 0.6161], ["Pr", 0.2881, 0.3601, 0.9301], ["Pr", 0.3635, 0.8133, 0.9374], ["O", 0.6721, 0.3446, 0.9641], ["O", 0.6766, 0.7638, 0.7228], ["Pr", 0.9036, 0.4617, 0.9315], ["Sc", 0.5137, 0.1937, 0.9375], ["O", 0.1957, 0.9964, 0.6669], ["O", 0.9955, 0.9867, 0.963], ["O", 0.2072, 0.9923, 0.758], ["O", 0.3459, 0.1829, 0.9631], ["O", 0.0466, 0.5233, 0.9686], ["O", 0.1878, 0.7289, 0.7851], ["O", 0.5061, 0.4919, 0.6173], ["O", 0.4848, 0.5009, 0.9646], ["O", 0.7973, 0.5577, 0.754], ["Sc", 0.8816, 0.9155, 0.7116], ["Sc", 0.1043, 0.4721, 0.6448], ["O", 0.6411, 0.8109, 0.6171], ["O", 0.98, 0.2858, 0.6698], ["O", 0.1439, 0.3137, 0.9665], ["O", 0.4644, 0.321, 0.9074], ["Sc", 0.4384, 0.4458, 0.8422], ["Pr", 0.5961, 0.5202, 0.725], ["O", 0.0734, 0.5034, 0.853], ["O", 0.4922, 0.3198, 0.7636], ["O", 0.8206, 0.1635, 0.616]]}, "definitions": "The barrier for holes is the channel's valence edge less the insulator's, and that for electrons is the insulator's conduction edge less the channel's. By our own rule, the glass's valence edge passes over one filled level for every 20 anions, which in oxides usually puts it 0.2 to 0.7 eV under the highest, and with nitrogen can put it further. Its conduction edge passes over up to as many empty levels that are spread over fewer than ten atoms.", "run_times": ["r²SCAN and HSE06 on the channel's crystal in our DFT code (8 atoms): 8 s on 16 vCPUs (Intel Xeon).", "melt, quench and vibrations of the glass with PET-MAD, 6 runs (100 atoms): 1,997 to 2,659 s each on 4 vCPUs (AMD EPYC).", "r²SCAN relaxation of the glass in our DFT code, 6 runs (100 atoms): 139 to 370 s each on 16 vCPUs (AMD EPYC, Intel Xeon).", "levels of the glass in our DFT code, once with HSE06 and twice with dielectric-dependent PBE0, 6 runs (100 atoms): 253 to 613 s each on 16 vCPUs (AMD EPYC, Intel Xeon).", "melt and quench of the insulator on the channel with PET-MAD, 10 runs (275 atoms): 753 to 2,387 s each on 16 vCPUs (AMD EPYC, Intel Xeon).", "r²SCAN relaxation of the stack in our DFT code, 10 runs (371 atoms): 237 to 922 s each on 16 vCPUs (AMD EPYC, Intel Xeon)."]}